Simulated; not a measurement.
{"material": "amorphous In₃₆Zn₃₆Ge₂₈ oxide", "family": "amorphous oxide semiconductors", "design": {"base": "Zn", "second": "Ge", "second_percent": 28, "third": "In", "third_percent": 36, "fourth": null, "fourth_percent": 0}, "nominal_atomic_percent": {"Ge": 11.38, "In": 14.63, "O": 59.35, "Zn": 14.63}, "method": "One cell of this glass, which learned potentials quenched from the melt and DFT then relaxed. One cell's values scatter about the glass's. Springs kept the hot anions from pairing. So fast a quench leaves more disorder than a real glass has, and the composition may really crystallise or unmix. VASP then calculated the cells in r²SCAN+rVV10 at one k-point, without spin. A cell counts as relaxed if no force is over 0.15 eV/Å. A learned potential proposes how the ions follow a strain or a field, and directions in which it slides are pinned. That can leave one cell's modulus a fifth too high. The moduli are Voigt's averages, an upper bound. Neighbours are counted within 1.32 times the cation's usual distance to its three nearest anions, and their means are over the cations. The mean bond length averages each kind of bond's median. The formation energy is from the elements' crystals and molecules, whose runs had their own cutoff and k-meshes, with no correction. The electrons' responses are plain r²SCAN's. The spectrum is of independent electrons on a finer mesh, with the empty bands raised by HSE06's shift. Tauc's line is fitted where α is 30,000 to 200,000 per cm, and no gap is given where it ends well below the cells' lowest transitions. The index is at 633 nm, from ε∞ in a finite field, with that spectrum's dispersion.", "check_against_measurements": {"summary": "Against measurements on dense films and bulk glasses of oxides and oxynitrides, this method's mean error, and its root-mean-square error in a change, were: density 1% low and 5% (45 cases); Young's modulus 18% low and 21% (29 cases); index 1% high and 3% (34 cases); dielectric constant κ 3% low and 37% (76 cases); Tauc gap 13% low and 23% (31 cases, and 1 with no value). Over amorphous materials of all sorts, they were 1% high and 2% for 50 bond lengths, and 1% high and 13% for 53 coordination numbers. No formation energy or thermal conductivity was compared.", "properties": {"density": {"bar": "met", "least_change_taken_as_resolved": "12%"}, "Young's modulus": {"bar": "missed, with an error in a change of 21% (23% among films), against a bar of 11% and 64% for predicting no change", "least_change_taken_as_resolved": "26%"}, "refractive index": {"bar": "missed, with an error in a change of 4.1% among films, against a bar of 3.5% and 19% for predicting no change", "least_change_taken_as_resolved": "7%"}, "dielectric constant κ": {"bar": "missed, with an error in a change of 37% (45% among films), against a bar of 15% and 90% for predicting no change", "least_change_taken_as_resolved": "57%"}, "mean bond length": {"bar": "missed, with an error in a change of 2.7% among films, against a bar of 2% and 22% for predicting no change", "least_change_taken_as_resolved": "4%"}, "mean coordination number": {"bar": "missed, with an error in a change of 13% (15% among films), against a bar of 10% and 69% for predicting no change", "least_change_taken_as_resolved": "17%"}}}, "atoms_in_the_cell": {"Ge": 11, "In": 14, "O": 57, "Zn": 14}, "density_g_per_cm3": 5.677, "youngs_modulus_gpa": 83.268, "mean_coordination": 4.795, "mean_bond_length_angstrom": 2.004, "formation_energy_ev_per_atom": -1.721, "bulk_modulus_gpa": 85.024, "shear_modulus_gpa": 31.145, "failures": [], "structure_from_the_learned_potential": {"cubic_cell_side_angstrom": 10.763, "positions_angstrom": {"Ge": [[0.809, 5.701, 7.119], [6.671, 0.379, 4.696], [7.836, 0.858, 9.416], [2.162, 6.637, 0.796], [0.009, 1.764, 2.611], [6.771, 5.123, 4.79], [7.345, 8.893, 7.347], [4.179, 0.307, 1.529], [3.344, 1.497, 9.425], [0.071, 7.785, 2.463], [9.732, 9.207, 10.718]], "In": [[5.877, 5.658, 7.77], [5.778, 3.181, 2.646], [10.41, 5.332, 10.325], [7.458, 3.828, 10.55], [7.548, 0.166, 1.719], [2.953, 1.237, 4.133], [6.017, 8.104, 4.476], [2.808, 3.629, 1.099], [0.019, 1.566, 10.387], [3.55, 4.39, 5.69], [9.547, 7.017, 5.007], [8.962, 3.741, 7.771], [3.095, 7.392, 3.92], [4.128, 10.268, 6.71]], "O": [[7.373, 2.3, 8.286], [7.385, 10.473, 8.098], [7.557, 4.238, 3.327], [10.119, 3.024, 3.615], [1.081, 2.439, 1.311], [3.18, 5.544, 1.828], [5.78, 4.343, 0.98], [10.712, 10.26, 6.844], [0.468, 10.05, 10.348], [0.906, 0.668, 3.615], [3.505, 9.098, 8.359], [9.641, 3.387, 10.006], [10.175, 6.274, 3.067], [3.925, 8.57, 5.458], [9.521, 0.926, 8.896], [7.002, 9.803, 3.572], [7.664, 6.659, 4.095], [4.936, 7.17, 3.052], [10.618, 5.359, 5.675], [9.403, 7.996, 9.484], [0.394, 6.97, 0.679], [5.219, 4.238, 4.349], [4.778, 3.885, 7.289], [6.515, 7.737, 8.306], [3.572, 10.374, 2.989], [7.243, 1.757, 0.086], [3.978, 2.094, 2.142], [9.611, 1.051, 1.526], [3.032, 7.857, 10.706], [5.989, 7.209, 0.039], [9.629, 8.843, 1.687], [7.767, 4.156, 5.935], [1.652, 1.534, 8.944], [1.131, 7.4, 7.455], [10.343, 2.505, 6.633], [6.331, 9.527, 6.026], [4.471, 1.04, 8.197], [3.702, 3.096, 10.033], [2.339, 0.353, 5.937], [2.314, 3.15, 4.582], [5.883, 6.315, 5.815], [4.021, 6.317, 8.414], [8.068, 1.104, 5.473], [8.221, 10.152, 10.641], [1.953, 4.393, 7.347], [3.155, 0.339, 0.032], [1.825, 5.101, 10.456], [8.796, 8.185, 6.631], [10.23, 5.408, 8.255], [1.859, 7.816, 2.355], [5.167, 1.057, 5.427], [7.502, 5.064, 8.848], [2.592, 6.196, 5.499], [5.654, 10.491, 0.959], [0.046, 8.498, 4.19], [6.9, 1.556, 3.246], [8.524, 5.6, 0.521]], "Zn": [[1.044, 1.225, 7.146], [3.15, 4.638, 8.872], [2.238, 9.404, 9.857], [4.696, 7.879, 9.573], [5.239, 6.212, 1.427], [5.752, 2.246, 7.239], [10.394, 8.589, 7.815], [8.41, 2.794, 4.511], [9.212, 0.728, 6.93], [0.667, 10.088, 5.054], [0.478, 3.512, 5.154], [3.128, 7.508, 7.059], [7.669, 6.948, 9.956], [8.49, 5.661, 2.403]]}}, "structure_relaxed_by_dft": {"cubic_cell_side_angstrom": 10.739, "positions_angstrom": {"Ge": [[0.814, 5.695, 7.1], [6.664, 0.356, 4.695], [7.777, 0.854, 9.396], [2.159, 6.63, 0.793], [0.022, 1.752, 2.593], [6.748, 5.1, 4.766], [7.315, 8.895, 7.345], [4.168, 0.26, 1.533], [3.347, 1.495, 9.416], [0.068, 7.774, 2.456], [9.699, 9.182, 10.693]], "In": [[5.854, 5.638, 7.749], [5.773, 3.152, 2.624], [10.398, 5.293, 10.309], [7.426, 3.82, 10.525], [7.538, 0.147, 1.723], [2.984, 1.239, 4.122], [6.015, 8.074, 4.462], [2.812, 3.623, 1.119], [0.011, 1.551, 10.342], [3.539, 4.394, 5.661], [9.525, 7.016, 5.004], [8.939, 3.747, 7.744], [3.065, 7.432, 3.921], [4.139, 10.255, 6.709]], "O": [[7.354, 2.311, 8.273], [7.203, 10.452, 8.135], [7.541, 4.218, 3.308], [10.089, 3.012, 3.597], [1.079, 2.443, 1.293], [3.162, 5.538, 1.848], [5.742, 4.334, 0.971], [10.728, 10.252, 6.833], [0.466, 10.025, 10.332], [0.94, 0.656, 3.586], [3.509, 9.093, 8.349], [9.613, 3.358, 9.968], [10.162, 6.255, 3.075], [3.922, 8.559, 5.466], [9.47, 0.864, 8.87], [7.011, 9.761, 3.554], [7.648, 6.642, 4.084], [4.906, 7.153, 3.058], [10.565, 5.343, 5.673], [9.368, 7.978, 9.45], [0.38, 6.954, 0.674], [5.198, 4.206, 4.327], [4.756, 3.87, 7.265], [6.482, 7.703, 8.263], [3.585, 10.305, 3.01], [7.212, 1.758, 0.107], [3.97, 2.053, 2.147], [9.589, 1.032, 1.516], [3.035, 7.85, 10.681], [5.977, 7.194, 0.04], [9.582, 8.823, 1.691], [7.732, 4.132, 5.926], [1.653, 1.554, 8.923], [1.138, 7.395, 7.446], [10.326, 2.513, 6.613], [6.321, 9.523, 5.994], [4.47, 1.049, 8.179], [3.717, 3.087, 10.037], [2.36, 0.371, 5.921], [2.313, 3.153, 4.539], [5.846, 6.291, 5.79], [4.003, 6.299, 8.401], [8.056, 1.083, 5.484], [8.185, 10.119, 10.614], [1.948, 4.367, 7.32], [3.133, 0.327, 0.041], [1.829, 5.087, 10.432], [8.774, 8.211, 6.617], [10.214, 5.4, 8.248], [1.857, 7.826, 2.335], [5.157, 1.066, 5.409], [7.483, 5.058, 8.827], [2.559, 6.19, 5.475], [5.651, 10.444, 0.944], [0.058, 8.488, 4.186], [6.894, 1.538, 3.248], [8.509, 5.57, 0.517]], "Zn": [[1.083, 1.26, 7.112], [3.146, 4.612, 8.857], [2.226, 9.383, 9.83], [4.694, 7.887, 9.547], [5.218, 6.208, 1.43], [5.756, 2.243, 7.188], [10.388, 8.598, 7.805], [8.39, 2.772, 4.503], [9.234, 0.75, 6.911], [0.703, 10.074, 5.043], [0.484, 3.525, 5.117], [3.13, 7.493, 7.048], [7.65, 6.93, 9.927], [8.482, 5.644, 2.395]]}}, "run_times": ["melt and quench on the learned potential PET-MAD-S 1.6 (with VASP's single points, to correct its pressure), 6 runs (96 to 98 atoms): 1,815 to 4,200 s each on 16 vCPUs (AMD EPYC, Intel Xeon).", "r²SCAN+rVV10 relaxation in VASP, 6 runs (96 to 98 atoms): 642 to 1,949 s each on 16 vCPUs (AMD EPYC, Intel Xeon).", "r²SCAN response to a field in VASP, 4 runs (96 atoms): 1,524 to 5,370 s each on 16 vCPUs (AMD EPYC, Intel Xeon).", "r²SCAN+rVV10 force constants in VASP, 4 runs (96 atoms): 1,460 to 2,203 s each on 16 vCPUs (AMD EPYC, Intel Xeon).", "r²SCAN+rVV10 elastic constants in VASP, 6 runs (96 to 98 atoms): 1,890 to 4,062 s each on 16 vCPUs (AMD EPYC, Intel Xeon).", "HSE06 levels in VASP, 4 runs (96 atoms): 223 to 359 s each on 16 vCPUs (AMD EPYC).", "r²SCAN optical spectrum in VASP, 4 runs (96 atoms): 1,468 to 2,150 s each on 16 vCPUs (AMD EPYC, Intel Xeon)."]}